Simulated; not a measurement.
{"formula": "Ba2MoO5", "space_group": "P1", "property": "Bader charges", "method": {"name": "r²SCAN, with Bader's analysis of the density", "program": "our DFT code", "known_error": "In our tests on over 100 crystals, our DFT code's and VASP's mean charges of an element differed by 0.01 e in the median, and by about 0.3 e at most, in perchlorates, where our DFT code's match a calculation with all the electrons."}, "notes": ["Sites are numbered by element in the order of the structure's list, and are given only where an element's atoms differ by 0.05 e or more.", "A Bader charge is not an oxidation state: in a salt it's usually smaller, and in an alloy it also counts how the atoms share the space.", "Our own script averages the atoms' charges, and gives any maximum of the density on a bond between two like atoms of a non-metal or metalloid to those atoms.", "The remaining notes are on the crystal's structure and ground state.", "The gap in r²SCAN is typically 20 to 30% too narrow, by our tests."], "caution": "The crystal's structure or ground state is in some doubt; see the notes after the results.", "values": {"mean_charges_e": {"Ba": 1.58, "Mo": 2.69, "O": -1.17}, "charges_of_unlike_sites_e": {"Ba1": 1.56, "Ba2": 1.61, "Ba3": 1.61, "Ba4": 1.56, "Ba5": 1.56, "Ba6": 1.61, "Ba7": 1.61, "Ba8": 1.56, "O1": -1.11, "O2": -1.14, "O3": -1.43, "O4": -1.13, "O5": -1.12, "O6": -1.43, "O7": -1.05, "O8": -1.14, "O9": -1.05, "O10": -1.11, "O11": -1.05, "O12": -1.13, "O13": -1.43, "O14": -1.12, "O15": -1.14, "O16": -1.14, "O17": -1.11, "O18": -1.43, "O19": -1.11, "O20": -1.05}, "mean_basin_volumes_Å3": {"Ba": 26.2, "Mo": 10.7, "O": 18.0}}, "structure": {"cell": {"a": 4.436, "b": 11.704, "c": 11.982, "alpha": 90, "beta": 90.26, "gamma": 90.21}, "sites": [["Ba", "1a", 0, 0, 0], ["Ba", "1a", 0.0018, 0.0304, 0.3561], ["Ba", "1a", 0.0064, 0.53, 0.2794], ["Ba", "1a", 0.0198, 0.5007, 0.6353], ["Ba", "1a", 0.5083, 0.2306, 0.1346], ["Ba", "1a", 0.5209, 0.7013, 0.8562], ["Ba", "1a", 0.5223, 0.2012, 0.779], ["Ba", "1a", 0.5331, 0.7308, 0.5002], ["Mo", "1a", 0.1089, 0.929, 0.695], ["Mo", "1a", 0.4198, 0.8022, 0.1953], ["Mo", "1a", 0.4245, 0.3026, 0.4403], ["Mo", "1a", 0.9354, 0.4287, 0.9403], ["O", "1a", 0.0115, 0.8873, 0.5569], ["O", "1a", 0.0146, 0.8332, 0.8061], ["O", "1a", 0.0149, 0.1179, 0.1749], ["O", "1a", 0.021, 0.5733, 0.9057], ["O", "1a", 0.0226, 0.0733, 0.7291], ["O", "1a", 0.0281, 0.618, 0.4603], ["O", "1a", 0.0247, 0.8067, 0.1957], ["O", "1a", 0.0287, 0.3331, 0.8292], ["O", "1a", 0.0295, 0.3083, 0.4399], ["O", "1a", 0.0326, 0.3876, 0.0785], ["O", "1a", 0.504, 0.9239, 0.696], ["O", "1a", 0.5073, 0.1579, 0.4064], ["O", "1a", 0.5111, 0.1128, 0.9597], ["O", "1a", 0.508, 0.658, 0.2298], ["O", "1a", 0.5139, 0.8979, 0.3067], ["O", "1a", 0.5174, 0.3976, 0.3284], ["O", "1a", 0.5162, 0.8441, 0.0575], ["O", "1a", 0.5225, 0.6134, 0.6753], ["O", "1a", 0.5251, 0.3447, 0.578], ["O", "1a", 0.5402, 0.4228, 0.9394]], "relaxed_in": "r²SCAN", "starting_structure": "a calculated one from the Alexandria database"}, "ground_state": {"method": "r²SCAN", "program": "our DFT code", "energy_above_hull_meV_per_atom": 77, "magnetic_order": "none"}, "notes_on_the_results": {"notes": ["The remaining notes are on the crystal's structure and ground state.", "The crystal lies 77 meV per atom above another structure of this formula, one built by analogy with a form of Ba₂IrO₅, in space group Pna2_1."]}, "run_times": {"this_property": ["Our DFT code, r²SCAN single point with Bader charges (32 atoms, 81 k-points): 45 s on 16 vCPUs (AMD EPYC)."]}}